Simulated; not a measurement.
{"formula": "CdAu2F12", "space_group": "C2/c", "property": "spin–orbit splittings at the band edges", "method": {"name": "r²SCAN with spin–orbit coupling", "program": "dft", "known_error": "In our tests on 11 semiconductors with no atom heavier than tellurium, r²SCAN's split-off energies were typically 5% under the measured ones (in Carrier and Wei, arXiv:cond-mat/0403409), while its gaps are usually too narrow, and its spin splittings have had only one test against measurement (Sakano et al., arXiv:1205.3005)."}, "notes": ["The bands, and so the gap, were made self-consistent with spin–orbit coupling, with no atom moved.", "The crystal has an inversion, which with time reversal keeps every level twofold, so no band's spins are split.", "Coordinates of k are in the reciprocal axes of the conventional cell.", "The remaining notes are on the crystal's structure and ground state.", "In our tests on compounds of Rh, Ir, Pd, Pt or Au with oxygen or a halogen, the gap in r²SCAN was typically 30 to 50% narrower than HSE06's, which may itself be too wide."], "caution": "The crystal's structure or ground state is in some doubt; see the notes after the results.", "structure": {"cell": {"a": 11.291, "b": 8.792, "c": 10.025, "beta": 118.31}, "sites": [["Cd", "4e", 0, 0.1835, 0.25], ["Au", "8f", 0.2509, 0.4988, 0.8679], ["F", "8f", 0.1359, 0.3497, 0.2232], ["F", "8f", 0.1335, 0.0088, 0.2265], ["F", "8f", 0.1354, 0.146, 0.9907], ["F", "8f", 0.1376, 0.4873, 0.4578], ["F", "8f", 0.1372, 0.1601, 0.4984], ["F", "8f", 0.1417, 0.3449, 0.7372]], "relaxed_in": "r²SCAN", "starting_structure": "a measured one from the Crystallography Open Database"}, "values": {"r²SCAN_gap_without_the_coupling_eV": 2.55, "r²SCAN_gap_with_the_coupling_eV": 2.51, "valence_top_at": "Γ", "conduction_bottom_at": "zone-boundary point k = (0.5, 0.5, 0)", "valence_spin_splitting_meV": 0, "valence_spin_splitting_coefficient_α_eV_Å": 0, "conduction_spin_splitting_meV": 0, "conduction_spin_splitting_coefficient_α_eV_Å": 0}, "ground_state": {"method": "r²SCAN", "program": "dft", "energy_above_hull_meV_per_atom": 0, "magnetic_order": "none"}, "notes_on_the_results": {"notes": ["Without the coupling, neither edge is a threefold level that lies clear of the other bands, so no split-off energy is given.", "The remaining notes are on the crystal's structure and ground state.", "Started from a learned potential's guess instead, DFT relaxes the crystal into another form, with space group C2/c and 14.19 Å³ per atom, which is 4 meV per atom lower."]}, "run_times": {"this_property": ["r²SCAN+SOC single point with band energies (30 atoms, 36 k-points, with a search for the band edges over many further k-points): 32 s on 16 vCPUs (AMD EPYC)."]}}